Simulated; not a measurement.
{"formula": "MgPd7Sb2As2", "space_group": "I4/mmm", "property": "electric field gradients and quadrupole couplings", "method": {"name": "r²SCAN", "program": "dft", "known_error": "In our tests on 74 crystals, 83 quadrupole couplings of various elements lay typically 10% from the measured ones, and within 25% four times in five, though small ones can be far off."}, "notes": ["The gradients are for atoms at rest. Vzz is the tensor's principal value of largest size. A coupling is the size of eQVzz/h, for the isotope's tabulated quadrupole moment Q (Stone, IAEA, INDC(NDS)-0833, 2021). A site's number counts its element's sites in the structure's order.", "Spin–orbit coupling is left out, which can move the gradients at and beside Sb. In our tests it moved some heavy elements' by next to nothing, and Bi's in Bi₂Se₃ by over half."], "caution": "Some of these results are doubtful; see the notes after them.", "values": {"sites": {"Mg": {"Vzz_1e21_V_per_m2": 0.12, "asymmetry": 0.0, "isotope": "25Mg", "quadrupole_coupling_size_MHz": 0.592, "highest_NQR_line_MHz": 0.177}, "Pd1": {"Vzz_1e21_V_per_m2": null}, "Pd2": {"Vzz_1e21_V_per_m2": null}, "Pd3": {"Vzz_1e21_V_per_m2": null}, "Sb": {"Vzz_1e21_V_per_m2": -7.68, "asymmetry": 0.0, "isotope": "121Sb", "quadrupole_coupling_size_MHz": 101, "highest_NQR_line_MHz": 30.3}, "As": {"Vzz_1e21_V_per_m2": -8.57, "asymmetry": 0.0, "Vzz_axis": "along c (towards a neighbouring Pd)", "isotope": "75As", "quadrupole_coupling_size_MHz": 64.5, "highest_NQR_line_MHz": 32.2}}}, "structure": {"cell": {"a": 3.893, "c": 30.176}, "sites": [["Mg", "2a", 0, 0, 0], ["Pd", "2b", 0, 0, 0.5], ["Pd", "4e", 0, 0, 0.302], ["Pd", "8g", 0, 0.5, 0.0677], ["Sb", "4e", 0, 0, 0.2133], ["As", "4e", 0, 0, 0.384]], "relaxed_in": "r²SCAN", "starting_structure": "a calculated one from the Alexandria database"}, "ground_state": {"method": "r²SCAN", "program": "dft", "energy_above_hull_meV_per_atom": 85, "magnetic_order": "none"}, "notes_on_the_results": {"notes": ["In 10²¹ V/m², Vzz comes out as −6.36 (asymmetry 0.00) at Pd1, −7.32 (asymmetry 0.00) at Pd2 and +3.5 (asymmetry 0.08) at Pd3. That isn't given as a value, since it's what is left of large parts that cancel, on which our codes have disagreed.", "By Löwdin's projections, As's p orbital along the axis of Vzz holds 1.24 electrons, and the two across it 1.10 each on average. These counts move charge from anions to cations, so they compare only between sites with like neighbours, and to about 0.03 electron. In our tests an imbalance of under 0.2 electron followed the gradient poorly.", "At Mg and Sb, a coarser mesh of k-points may change the gradient by up to a quarter, or by 0.04 × 10²¹ V/m² where it is small."]}, "run_times": {"this_property": ["r²SCAN single point with electric field gradients (12 atoms, 1,024 k-points): 21 s on 16 vCPUs (Intel Xeon).", "r²SCAN single point with electric field gradients (12 atoms, 400 k-points): 19 s on 4 vCPUs (Intel Xeon).", "r²SCAN single point (12 atoms, 400 k-points): 31 s on 4 vCPUs (Intel Xeon).", "Together these used 8.9 vCPU-minutes."]}}